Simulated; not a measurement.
{"material": "amorphous SiO₂/largely crystalline HfO₂ with an oxide layer of 75% Mg and 25% Zr", "family": "dipole layers between amorphous silica and largely crystalline hafnia", "design": {"dopant": "Zr", "codopant": "Mg", "share": 75}, "added_cations_1e14_per_cm2": {"Mg": 5.44, "Zr": 1.81}, "method": "Learned potentials made this structure. NEP89 quenched the two films, and PET-MAD relaxed them, and then, with every mass set to 25 u, melted the middle of the stack at 5000 K, held it at 3200 K for 4.5 ps, cooled it to 1400 K in 9 ps and then to 100 K, and relaxed it. r²SCAN at 500 eV (PAW, Γ point, dipole correction) then relaxed it for up to 12 steps, towards 0.12 eV/Å. Atoms tagged 0 stayed where the potentials put them, and those tagged 2 moved as one body. The undoped stacks' and crystalline oxides' values were calculated beforehand in the DFT code, with the same PAW files. A threshold shift is the vacuum step of a blank, which is the same stack with a layer of HfO₂, less this stack's.", "check_against_measurements": "This method missed its check: for six elements, differences between mean shifts were 0.32 V off, where 0.25 was allowed and predicting no change gives 0.44. That supports a large change's direction, and not its size. The other quantities are unchecked. No measured shift was compared for Zr.", "limits": "There is no silicon channel, gate metal or fixed charge, and the layer was put at the interface by hand. The potentials have no explicit long-range electrostatics. PET-MAD's energies favour large dipoles more than r²SCAN's do, so it probably exaggerates differences between layers. The slab's free faces can set its gap. The melt's height is fixed by an assumed volume for each oxide, which the added thickness mostly repeats.", "note": "This is one small glass. Its step scatters from glass to glass by 0.6 to 1.2 V, depending on the layer, so only the mean of many is a prediction. A state's shares are as the DFT code divides it among the atoms, and another division would give other shares.", "zero_of_the_shifts": "The blank only adds HfO₂ to HfO₂, which should shift nothing, yet its vacuum step lies 0.26 ± 0.05 V from that of the stack with no layer, for an unknown cause. So the zero of these shifts is unsure by about that much, and those from the blank were mostly more negative than the measured ones. This layer's mean shift is negative from the blank and positive from the stack with no layer, so the calculation doesn't show which way it moves a threshold.", "threshold_shift_of_all_cells_V": {"mean": -0.155, "standard_error": 0.074, "cells": 128, "mean_from_the_stack_with_no_layer": 0.11}, "r2SCAN": {"vacuum_step_hafnia_less_silica_eV": -0.921, "slab_gap_eV": 4.312, "highest_filled_state_shares": {"Si": 0.0, "O": 0.95, "Hf": 0.05, "Mg": 0.0, "Zr": 0.0}, "lowest_empty_state_shares": {"Si": 0.0, "O": 0.41, "Hf": 0.54, "Mg": 0.0, "Zr": 0.04}, "threshold_shift_V": -0.472, "largest_force_left_eV_per_angstrom": 0.052, "dopants": {"Mg": {"effective_coordination_number": 4.02, "oxygen_bond_angstrom": 2.016, "share_of_its_oxygens_on_Si": 0.28, "share_of_its_oxygens_on_Hf": 0.61}, "Zr": {"effective_coordination_number": 4.63, "oxygen_bond_angstrom": 2.038, "share_of_its_oxygens_on_Si": 0.18, "share_of_its_oxygens_on_Hf": 0.73}}, "Si_O_Si_bridges": 44, "oxygens_on_one_Si": 8, "O_O_bonds": 0}, "structure_from_the_learned_potentials": {"cell_angstrom": [10.5, 10.5, 28.0], "elements": "Si O O O O O O O O O Si Si O Si O O O O O Si O O Si Si Si O O Si O O O O O Si Si Si Si O O O Si O Si O O Si O Si O O O O O O O Si Si O O Si O Si Si O O Si O O O O O Si Hf Hf O Hf Hf O O O Hf O Hf O O O O O O O O O O O Hf Hf O O O O O O O O O O O Hf O O O Hf O Hf Hf O Hf O O Hf O Hf Hf O O Hf O O Hf O O Hf Hf O Hf O O O Hf O Hf O O Hf O O Mg O O Zr O Mg O O Mg O Mg Mg O O Mg Zr", "tags": "010010000000111110100001100110100011110101010110101010110010011000011110111212122212222222211122112221121221121212111212122211122111212111121221111111111111111111", "positions_angstrom": [[1.001, 0.464, 6.078], [1.405, 10.281, 11.83], [0.733, 9.462, 5.452], [10.414, 1.648, 5.737], [3.711, 8.706, 12.661], [9.079, 9.995, 8.416], [3.467, 5.588, 7.291], [7.79, 6.24, 5.09], [2.524, 7.428, 5.465], [0.857, 7.606, 7.403], [3.625, 1.691, 6.542], [9.263, 5.832, 5.673], [8.715, 1.662, 12.56], [4.887, 9.5, 11.771], [6.623, 2.996, 12.299], [9.05, 4.242, 11.521], [8.07, 6.645, 11.144], [1.061, 4.887, 7.64], [1.393, 7.873, 13.763], [0.24, 6.236, 8.033], [2.949, 3.075, 7.029], [9.174, 3.035, 7.77], [0.988, 7.881, 5.801], [8.937, 5.468, 10.417], [3.696, 2.892, 10.33], [4.939, 6.402, 5.142], [7.831, 2.153, 5.712], [1.271, 1.298, 11.244], [10.276, 6.069, 9.646], [4.55, 7.909, 7.222], [4.966, 2.081, 9.739], [6.599, 3.22, 7.77], [0.977, 0.293, 7.684], [2.572, 4.368, 7.903], [8.119, 2.851, 11.635], [0.022, 10.482, 8.938], [0.652, 8.937, 11.243], [7.499, 9.058, 10.272], [10.41, 6.859, 5.081], [5.886, 8.056, 11.96], [3.802, 6.824, 6.257], [7.909, 2.429, 10.063], [9.294, 2.764, 6.146], [7.947, 4.891, 9.282], [5.089, 1.95, 5.874], [6.883, 7.63, 10.714], [3.038, 4.073, 9.421], [7.906, 3.385, 8.747], [2.608, 1.719, 10.462], [3.947, 0.714, 7.776], [5.537, 0.166, 12.56], [9.305, 6.053, 7.297], [0.114, 1.177, 10.064], [6.349, 5.993, 7.252], [1.696, 7.687, 11.225], [5.304, 3.746, 12.86], [7.565, 9.588, 8.746], [6.233, 4.165, 5.316], [0.482, 9.132, 9.672], [6.339, 5.727, 5.646], [6.504, 0.295, 8.52], [4.976, 0.594, 9.056], [2.481, 7.566, 12.602], [2.498, 0.951, 5.63], [7.126, 8.416, 7.727], [6.422, 2.822, 6.183], [9.533, 4.225, 5.421], [9.862, 8.729, 12.169], [5.857, 7.11, 9.565], [4.04, 3.552, 11.768], [4.601, 9.904, 10.189], [5.906, 7.376, 7.958], [1.687, 8.825, 18.374], [8.044, 5.984, 16.023], [3.34, 10.074, 19.247], [8.817, 7.128, 22.491], [4.758, 7.166, 16.931], [1.813, 8.382, 20.906], [3.272, 6.205, 12.85], [1.816, 0.407, 21.101], [3.566, 9.794, 21.39], [5.315, 8.382, 20.908], [5.048, 6.893, 13.664], [0.069, 5.978, 22.914], [3.565, 3.171, 22.861], [8.816, 5.655, 21.105], [0.066, 8.418, 22.863], [5.314, 3.131, 20.905], [7.062, 3.17, 22.86], [7.065, 8.42, 22.866], [3.567, 0.731, 22.915], [2.233, 2.54, 15.453], [3.638, 2.349, 18.1], [9.062, 4.396, 17.018], [3.566, 4.543, 21.39], [0.066, 9.793, 21.393], [1.16, 4.783, 14.49], [7.432, 4.36, 15.019], [0.066, 3.17, 22.859], [7.065, 0.731, 22.919], [1.816, 3.133, 20.905], [7.002, 1.024, 15.212], [7.159, 4.098, 19.256], [3.566, 5.98, 22.917], [5.426, 5.481, 17.592], [8.815, 8.382, 20.908], [5.318, 0.406, 21.101], [10.141, 0.618, 16.836], [1.205, 8.21, 16.537], [5.315, 5.657, 21.102], [3.446, 4.679, 19.331], [7.065, 9.793, 21.395], [5.753, 5.302, 12.901], [1.817, 7.127, 22.488], [9.036, 3.412, 18.77], [7.84, 9.199, 14.201], [7.611, 2.686, 16.019], [8.815, 0.406, 21.106], [5.486, 8.999, 17.1], [5.316, 1.878, 22.488], [8.86, 9.578, 16.989], [8.816, 1.878, 22.49], [5.315, 7.128, 22.491], [7.064, 5.981, 22.915], [3.147, 7.32, 18.278], [2.164, 1.437, 18.891], [7.993, 7.011, 17.74], [0.066, 0.73, 22.915], [1.817, 1.88, 22.488], [1.607, 0.195, 17.401], [0.134, 4.571, 19.345], [1.513, 6.655, 15.39], [7.064, 4.544, 21.39], [0.014, 9.854, 19.212], [0.067, 4.543, 21.389], [5.838, 2.848, 16.979], [7.204, 9.542, 19.315], [8.511, 1.777, 17.725], [8.832, 8.475, 18.738], [1.818, 5.658, 21.098], [1.73, 5.805, 18.896], [3.562, 8.421, 22.86], [8.815, 3.132, 20.906], [5.22, 3.828, 18.622], [10.432, 10.418, 14.88], [4.499, 3.272, 14.174], [5.297, 9.561, 18.949], [6.25, 6.97, 15.306], [1.594, 5.279, 16.994], [0.753, 3.612, 16.09], [1.125, 2.28, 12.518], [2.472, 3.467, 13.578], [3.611, 6.914, 15.294], [9.657, 6.834, 15.147], [10.278, 1.517, 13.731], [9.773, 2.276, 15.482], [4.142, 2.488, 15.989], [7.228, 0.465, 13.366], [0.369, 7.302, 18.886], [0.514, 2.359, 18.008], [7.065, 9.678, 16.025], [9.708, 8.692, 14.183]]}, "structure_after_r2SCAN": {"cell_angstrom": [10.5, 10.5, 28.0], "elements": "Si O O O O O O O O O Si Si O Si O O O O O Si O O Si Si Si O O Si O O O O O Si Si Si Si O O O Si O Si O O Si O Si O O O O O O O Si Si O O Si O Si Si O O Si O O O O O Si Hf Hf O Hf Hf O O O Hf O Hf O O O O O O O O O O O Hf Hf O O O O O O O O O O O Hf O O O Hf O Hf Hf O Hf O O Hf O Hf Hf O O Hf O O Hf O O Hf Hf O Hf O O O Hf O Hf O O Hf O O Mg O O Zr O Mg O O Mg O Mg Mg O O Mg Zr", "tags": "010010000000111110100001100110100011110101010110101010110010011000011110111212122212222222211122112221121221121212111212122211122111212111121221111111111111111111", "positions_angstrom": [[1.001, 0.464, 6.078], [1.36, 10.421, 11.862], [0.733, 9.462, 5.452], [10.414, 1.648, 5.737], [3.812, 8.922, 12.67], [9.079, 9.995, 8.416], [3.467, 5.588, 7.291], [7.79, 6.24, 5.09], [2.524, 7.428, 5.465], [0.857, 7.606, 7.403], [3.625, 1.691, 6.542], [9.263, 5.832, 5.673], [8.846, 1.72, 12.521], [5.003, 9.618, 11.766], [6.728, 3.07, 12.294], [9.128, 4.266, 11.486], [8.088, 6.656, 11.122], [1.061, 4.887, 7.64], [1.564, 8.072, 13.762], [0.24, 6.236, 8.033], [2.949, 3.075, 7.029], [9.174, 3.035, 7.77], [0.988, 7.881, 5.801], [8.963, 5.488, 10.4], [3.75, 2.936, 10.317], [4.939, 6.402, 5.142], [7.831, 2.153, 5.712], [1.303, 1.411, 11.211], [10.296, 6.103, 9.639], [4.55, 7.909, 7.222], [5.008, 2.137, 9.691], [6.599, 3.22, 7.77], [0.977, 0.293, 7.684], [2.572, 4.368, 7.903], [8.201, 2.887, 11.612], [0.014, 10.528, 8.946], [0.689, 9.029, 11.284], [7.531, 9.067, 10.266], [10.41, 6.859, 5.081], [5.95, 8.135, 11.951], [3.802, 6.824, 6.257], [7.937, 2.433, 10.058], [9.294, 2.764, 6.146], [7.962, 4.895, 9.279], [5.089, 1.95, 5.874], [6.908, 7.646, 10.704], [3.043, 4.099, 9.423], [7.906, 3.385, 8.747], [2.684, 1.742, 10.46], [3.947, 0.714, 7.776], [5.751, 0.257, 12.505], [9.305, 6.053, 7.297], [0.161, 1.278, 10.011], [6.349, 5.993, 7.252], [1.82, 7.857, 11.224], [5.418, 3.846, 12.818], [7.565, 9.588, 8.746], [6.233, 4.165, 5.316], [0.467, 9.204, 9.717], [6.339, 5.727, 5.646], [6.504, 0.295, 8.52], [4.992, 0.634, 9.047], [2.628, 7.754, 12.589], [2.498, 0.951, 5.63], [7.126, 8.416, 7.727], [6.422, 2.822, 6.183], [9.533, 4.225, 5.421], [9.933, 8.745, 12.228], [5.862, 7.125, 9.57], [4.146, 3.617, 11.736], [4.639, 9.977, 10.199], [5.906, 7.376, 7.958], [1.993, 9.089, 18.3], [8.265, 6.183, 16.016], [3.653, 10.353, 19.184], [9.139, 7.448, 22.429], [5.039, 7.381, 16.864], [2.136, 8.703, 20.844], [3.412, 6.387, 12.821], [2.139, 0.728, 21.039], [3.888, 10.115, 21.328], [5.638, 8.703, 20.846], [5.21, 6.993, 13.647], [0.392, 6.299, 22.852], [3.888, 3.492, 22.8], [9.139, 5.976, 21.043], [0.388, 8.738, 22.801], [5.637, 3.452, 20.843], [7.384, 3.491, 22.799], [7.388, 8.741, 22.804], [3.89, 1.052, 22.853], [2.399, 2.727, 15.428], [3.858, 2.647, 18.072], [9.333, 4.633, 16.976], [3.889, 4.863, 21.328], [0.388, 10.113, 21.331], [1.349, 4.991, 14.451], [7.664, 4.559, 14.998], [0.389, 3.49, 22.797], [7.388, 1.051, 22.858], [2.139, 3.453, 20.843], [7.248, 1.224, 15.177], [7.464, 4.368, 19.196], [3.889, 6.301, 22.855], [5.763, 5.716, 17.526], [9.138, 8.703, 20.846], [5.64, 0.727, 21.039], [10.42, 0.852, 16.812], [1.449, 8.444, 16.487], [5.637, 5.977, 21.04], [3.776, 4.994, 19.269], [7.388, 10.114, 21.333], [5.862, 5.399, 12.835], [2.14, 7.448, 22.426], [9.336, 3.652, 18.728], [8.045, 9.337, 14.26], [7.845, 2.881, 15.99], [9.138, 0.727, 21.044], [5.76, 9.205, 17.06], [5.639, 2.198, 22.427], [9.161, 9.802, 16.948], [9.138, 2.199, 22.428], [5.638, 7.448, 22.429], [7.387, 6.302, 22.853], [3.44, 7.579, 18.207], [2.421, 1.684, 18.853], [8.25, 7.28, 17.704], [0.389, 1.051, 22.854], [2.14, 2.2, 22.426], [1.906, 0.457, 17.332], [0.431, 4.851, 19.284], [1.739, 6.852, 15.376], [7.387, 4.864, 21.328], [0.327, 10.162, 19.141], [0.39, 4.864, 21.327], [6.069, 3.048, 16.952], [7.514, 9.827, 19.249], [8.781, 2.01, 17.696], [9.135, 8.724, 18.695], [2.141, 5.978, 21.036], [2.034, 6.06, 18.838], [3.884, 8.742, 22.798], [9.138, 3.452, 20.844], [5.526, 4.081, 18.578], [10.65, 10.634, 14.86], [4.632, 3.424, 14.154], [5.604, 9.76, 18.908], [6.453, 7.12, 15.239], [1.85, 5.489, 16.954], [0.947, 3.846, 16.052], [1.209, 2.454, 12.447], [2.599, 3.606, 13.54], [3.828, 7.081, 15.275], [9.9, 7.012, 15.187], [10.412, 1.693, 13.702], [9.981, 2.503, 15.436], [4.317, 2.706, 15.995], [7.412, 0.537, 13.369], [0.681, 7.588, 18.857], [0.766, 2.609, 17.981], [7.338, 9.918, 16.059], [9.925, 8.871, 14.255]]}, "run_times": ["melt and quench of 2 cells with the learned potential PET-MAD, 64 runs (162 atoms): 2,016 to 4,498 s each on 4 vCPUs (AMD EPYC, Intel Xeon).", "r²SCAN relaxation, 128 runs (162 atoms): 100 to 1,011 s each on 16 vCPUs (AMD EPYC, Intel Xeon).", "HSE06 single point, 4 runs (162 atoms): 415 to 846 s each on 16 vCPUs (AMD EPYC, Intel Xeon)."]}